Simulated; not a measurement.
{"formula": "Rb4GeWSe6", "space_group": "P1", "property": "Bader charges", "method": {"name": "r²SCAN+rVV10, with Bader's analysis of the density", "program": "our DFT code", "known_error": "In our tests on over 100 crystals, our DFT code's and VASP's mean charges of an element differed by 0.01 e in the median, and by about 0.3 e at most, in perchlorates, where our DFT code's match a calculation with all the electrons."}, "notes": ["Sites are numbered by element in the order of the structure's list, and are given only where an element's atoms differ by 0.05 e or more.", "A Bader charge is not an oxidation state: in a salt it's usually smaller, and in an alloy it also counts how the atoms share the space.", "Our own script averages the atoms' charges, and gives any maximum of the density on a bond between two like atoms of a non-metal or metalloid to those atoms.", "The values leave out spin–orbit coupling.", "The remaining notes are on the crystal's structure and ground state.", "The gap in r²SCAN+rVV10 is typically 20 to 30% too narrow, by our tests."], "values": {"mean_charges_e": {"Rb": 0.81, "Ge": 0.77, "W": 1.28, "Se": -0.89}, "charges_of_unlike_sites_e": {"Se1": -1.04, "Se2": -0.72, "Se3": -1.01, "Se4": -0.89, "Se5": -0.73, "Se6": -0.93}, "mean_basin_volumes_Å3": {"Rb": 29.5, "Ge": 19.1, "W": 19.2, "Se": 41.7}}, "structure": {"cell": {"a": 7.004, "b": 7.443, "c": 9.235, "alpha": 71.07, "beta": 70.51, "gamma": 66.81}, "sites": [["Rb", "1a", 0, 0, 0], ["Rb", "1a", 0.1954, 0.3645, 0.2709], ["Rb", "1a", 0.4221, 0.7223, 0.4717], ["Rb", "1a", 0.7371, 0.6599, 0.8295], ["Ge", "1a", 0.4534, 0.2395, 0.8426], ["W", "1a", 0.7305, 0.1214, 0.4473], ["Se", "1a", 0.2512, 0.5679, 0.8776], ["Se", "1a", 0.3882, 0.1442, 0.6197], ["Se", "1a", 0.4689, -0.0106, 0.0758], ["Se", "1a", 0.7134, 0.3735, 0.2191], ["Se", "1a", 0.8177, 0.2071, 0.6384], ["Se", "1a", 0.9223, 0.7948, 0.4142]], "relaxed_in": "r²SCAN+rVV10", "starting_structure": "a calculated one from the Open Quantum Materials Database"}, "ground_state": {"method": "r²SCAN+rVV10", "program": "our DFT code", "energy_above_hull_meV_per_atom": 76, "magnetic_order": "none"}, "run_times": {"this_property": ["Our DFT code, r²SCAN+rVV10 single point with Bader charges (12 atoms, 112 k-points): 39 s on 16 vCPUs (Intel Xeon)."]}}